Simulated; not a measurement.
{"material": "amorphous Y₀.₈Ba₀.₂O₁.₄ on 4H-SiC", "family": "amorphous insulators on GaN and silicon carbide", "design": {"channel": "4H-SiC", "host": "Y", "guest": "Ba", "share": 0.2, "nitrogen": 0}, "what": "one periodic stack of amorphous Y₀.₈Ba₀.₂O₁.₄ and 4H-SiC(0001), with two interfaces", "formula": "Ba7Y28C120H24O61Si120", "method": "Quenched from the melt with the learned potential PET-MAD, and partly relaxed in r²SCAN with the channel's inner planes held. The barriers use this stack's line-up, HSE06 edges for the channel, and dielectric-dependent PBE0 edges for the vibrating glass. The channel is two mirrored halves, whose backs are capped with hydrogen and face each other across a gap.", "check_against_measurements": {"summary": "Barriers for holes were compared with 18 photoemission values from three groups, mostly of simple oxides on GaN. A change of insulator within one group's values was 0.63 eV off, against 1.03 eV for predicting no change, but among the metal oxides alone it was hardly better than predicting no change. Barriers for electrons failed the same check (1.6 eV off, no better than no change), and oxynitrides, the interface's own dipole and the other properties are unchecked.", "properties": {"barrier for holes": {"bar": "missed, with an error in a change of 0.63 eV, where 0.5 was allowed and predicting no change gives 1.03", "least_change_taken_as_resolved": "0.65 eV"}}, "failed": {"barrier for electrons": "an error in a change of 1.63 eV, against a bar of 0.50 and 1.60 for predicting no change"}}, "known_limit": "Against 12 measured cases on GaN and SiC, ten of this method's conduction edges were within about 0.8 eV, as often high as low. MgO's was about 3 eV too low, and that of an oxide of Al and Ti 1.5 eV too high. So a change in the barrier for electrons between insulators was no better than predicting none.", "caveats": ["By our own rule, a cell is partly crystallised if its cations' strongest Bragg peak is over half a perfect crystal's. Glassy ones have 0.15 to 0.4 of it, and some lie between.", "The hybrid's gaps of these glasses can miss those of real films by about 2 eV either way. Silica's is 9.9 eV against a measured 8.9 (Afanas'ev and Stesmans, 2000), and MgO's barriers on GaN are 2.3 eV for holes and 0.1 for electrons, against a measured 1.2 and 2.8 (Supardan and colleagues, 2019)."], "quench_ps": 13.8, "partly_crystallised": false, "strongest_bragg_peak_of_the_cations": 0.445, "barriers_ev": {"electrons": -1.064, "holes": 3.224}, "r2scan_gap_at_one_k_point_ev": 1.309, "largest_force_left_ev_angstrom": 0.49, "structure_from_learned_potential": {"lattice_angstrom": [[9.228, 5.328, 0.0], [-9.228, 5.328, 0.0], [0.0, 0.0, 45.438]], "sites_fractional": [["Si", 0.0027, 0.5019, 0.6042], ["Si", 0.1667, 0.8303, 0.6024], ["Si", 0.9988, 0.998, 0.6037], ["Si", 0.1692, 0.3365, 0.6026], ["Si", 0.3399, 0.672, 0.6034], ["Si", 0.3305, 0.1609, 0.6026], ["Si", 0.4985, 0.4993, 0.6024], ["Si", 0.6682, 0.8351, 0.6025], ["Si", 0.5036, 0.0007, 0.603], ["Si", 0.6605, 0.3309, 0.6045], ["Si", 0.8311, 0.6645, 0.6046], ["Si", 0.8375, 0.1709, 0.6041], ["C", 0.169, 0.6664, 0.5893], ["C", 0.3339, 0.9975, 0.589], ["C", 0.1655, 0.1652, 0.5896], ["C", 0.3352, 0.5026, 0.589], ["C", 0.5038, 0.8362, 0.5885], ["C", 0.4963, 0.3311, 0.5893], ["C", 0.667, 0.666, 0.5895], ["C", 0.8352, 0.0019, 0.5896], ["C", 0.6687, 0.169, 0.5899], ["C", 0.8315, 0.4986, 0.5908], ["C", 0.9984, 0.8309, 0.5899], ["C", 0.0022, 0.3359, 0.5893], ["Si", 0.167, 0.6663, 0.5479], ["Si", 0.3335, 0.9994, 0.5476], ["Si", 0.1663, 0.1662, 0.5479], ["Si", 0.3335, 0.5006, 0.5477], ["Si", 0.5006, 0.8339, 0.5475], ["Si", 0.4994, 0.3328, 0.5478], ["Si", 0.6668, 0.6665, 0.5479], ["Si", 0.8338, 0.0006, 0.548], ["Si", 0.6673, 0.1673, 0.5482], ["Si", 0.8328, 0.4996, 0.5486], ["Si", 0.9992, 0.8325, 0.5481], ["Si", 0.0002, 0.3338, 0.548], ["C", 0.1667, 0.5, 0.534], ["C", 0.3333, 0.8333, 0.534], ["C", 0.1667, 1.0, 0.534], ["C", 0.3333, 0.3333, 0.534], ["C", 0.5, 0.6667, 0.534], ["C", 0.5, 0.1667, 0.534], ["C", 0.6667, 0.5, 0.534], ["C", 0.8333, 0.8333, 0.534], ["C", 0.6667, 1.0, 0.534], ["C", 0.8333, 0.3333, 0.534], ["C", 0.0, 0.6667, 0.534], ["C", 0.0, 0.1667, 0.534], ["Si", 0.1667, 0.5, 0.4923], ["Si", 0.3333, 0.8333, 0.4923], ["Si", 0.1667, 1.0, 0.4923], ["Si", 0.3333, 0.3333, 0.4923], ["Si", 0.5, 0.6667, 0.4923], ["Si", 0.5, 0.1667, 0.4923], ["Si", 0.6667, 0.5, 0.4923], ["Si", 0.8333, 0.8333, 0.4923], ["Si", 0.6667, 1.0, 0.4923], ["Si", 0.8333, 0.3333, 0.4923], ["Si", 0.0, 0.6667, 0.4923], ["Si", 0.0, 0.1667, 0.4923], ["C", 0.1667, 0.6667, 0.4784], ["C", 0.3333, 0.0, 0.4784], ["C", 0.1667, 0.1667, 0.4784], ["C", 0.3333, 0.5, 0.4784], ["C", 0.5, 0.8333, 0.4784], ["C", 0.5, 0.3333, 0.4784], ["C", 0.6667, 0.6667, 0.4784], ["C", 0.8333, 0.0, 0.4784], ["C", 0.6667, 0.1667, 0.4784], ["C", 0.8333, 0.5, 0.4784], ["C", 0.0, 0.8333, 0.4784], ["C", 0.0, 0.3333, 0.4784], ["Si", 0.1667, 0.6667, 0.4369], ["Si", 0.3333, 0.0, 0.4369], ["Si", 0.1667, 0.1667, 0.4369], ["Si", 0.3333, 0.5, 0.4369], ["Si", 0.5, 0.8333, 0.4369], ["Si", 0.5, 0.3333, 0.4369], ["Si", 0.6667, 0.6667, 0.4369], ["Si", 0.8333, 0.0, 0.4369], ["Si", 0.6667, 0.1667, 0.4369], ["Si", 0.8333, 0.5, 0.4369], ["Si", 0.0, 0.8333, 0.4369], ["Si", 0.0, 0.3333, 0.4369], ["C", 1.0, 0.5, 0.4231], ["C", 0.1667, 0.8333, 0.4231], ["C", 0.0, 0.0, 0.4231], ["C", 0.1667, 0.3333, 0.4231], ["C", 0.3333, 0.6667, 0.4231], ["C", 0.3333, 0.1667, 0.4231], ["C", 0.5, 0.5, 0.4231], ["C", 0.6667, 0.8333, 0.4231], ["C", 0.5, 1.0, 0.4231], ["C", 0.6667, 0.3333, 0.4231], ["C", 0.8333, 0.6667, 0.4231], ["C", 0.8333, 0.1667, 0.4231], ["Si", 1.0, 0.5, 0.3815], ["Si", 0.1667, 0.8333, 0.3815], ["Si", 0.0, 0.0, 0.3815], ["Si", 0.1667, 0.3333, 0.3815], ["Si", 0.3333, 0.6667, 0.3815], ["Si", 0.3333, 0.1667, 0.3815], ["Si", 0.5, 0.5, 0.3815], ["Si", 0.6667, 0.8333, 0.3815], ["Si", 0.5, 1.0, 0.3815], ["Si", 0.6667, 0.3333, 0.3815], ["Si", 0.8333, 0.6667, 0.3815], ["Si", 0.8333, 0.1667, 0.3815], ["C", 0.1667, 0.6667, 0.3676], ["C", 0.3333, 0.0, 0.3676], ["C", 0.1667, 0.1667, 0.3676], ["C", 0.3333, 0.5, 0.3676], ["C", 0.5, 0.8333, 0.3676], ["C", 0.5, 0.3333, 0.3676], ["C", 0.6667, 0.6667, 0.3676], ["C", 0.8333, 0.0, 0.3676], ["C", 0.6667, 0.1667, 0.3676], ["C", 0.8333, 0.5, 0.3676], ["C", 0.0, 0.8333, 0.3676], ["C", 0.0, 0.3333, 0.3676], ["H", 0.1667, 0.6667, 0.344], ["H", 0.3333, 0.0, 0.344], ["H", 0.1667, 0.1667, 0.344], ["H", 0.3333, 0.5, 0.344], ["H", 0.5, 0.8333, 0.344], ["H", 0.5, 0.3333, 0.344], ["H", 0.6667, 0.6667, 0.344], ["H", 0.8333, 0.0, 0.344], ["H", 0.6667, 0.1667, 0.344], ["H", 0.8333, 0.5, 0.344], ["H", 0.0, 0.8333, 0.344], ["H", 0.0, 0.3333, 0.344], ["Si", 0.0012, 0.5148, 0.9993], ["Si", 0.1732, 0.8394, 0.9991], ["Si", 0.0006, 0.0008, 0.9988], ["Si", 0.1631, 0.3387, 0.9991], ["Si", 0.3278, 0.669, 0.0015], ["Si", 0.3355, 0.1717, 0.999], ["Si", 0.4975, 0.5039, 0.0009], ["Si", 0.6584, 0.83, 0.9992], ["Si", 0.5035, 0.0009, 0.0002], ["Si", 0.6668, 0.3363, 0.9976], ["Si", 0.8292, 0.6659, 0.9994], ["Si", 0.8318, 0.1678, 0.9996], ["C", 0.1662, 0.6734, 0.0151], ["C", 0.3365, 0.0056, 0.0135], ["C", 0.1657, 0.1694, 0.0125], ["C", 0.3301, 0.5013, 0.0143], ["C", 0.4981, 0.8337, 0.0147], ["C", 0.5008, 0.3366, 0.013], ["C", 0.6656, 0.6691, 0.0141], ["C", 0.8316, 0.9988, 0.0125], ["C", 0.6674, 0.1708, 0.0132], ["C", 0.8294, 0.5013, 0.0136], ["C", 0.0007, 0.8342, 0.0123], ["C", 0.9975, 0.3394, 0.0127], ["Si", 0.1663, 0.668, 0.0558], ["Si", 0.3338, 0.0008, 0.0551], ["Si", 0.1663, 0.167, 0.0547], ["Si", 0.3325, 0.4999, 0.0555], ["Si", 0.4999, 0.8335, 0.0557], ["Si", 0.5004, 0.3336, 0.0549], ["Si", 0.6668, 0.6673, 0.0554], ["Si", 0.8329, 0.9995, 0.0548], ["Si", 0.667, 0.1682, 0.0549], ["Si", 0.8323, 0.4998, 0.055], ["Si", 0.0002, 0.8333, 0.0547], ["Si", 0.9996, 0.3348, 0.0547], ["C", 0.1667, 0.5, 0.0691], ["C", 0.3333, 0.8333, 0.0691], ["C", 0.1667, 1.0, 0.0691], ["C", 0.3333, 0.3333, 0.0691], ["C", 0.5, 0.6667, 0.0691], ["C", 0.5, 0.1667, 0.0691], ["C", 0.6667, 0.5, 0.0691], ["C", 0.8333, 0.8333, 0.0691], ["C", 0.6667, 1.0, 0.0691], ["C", 0.8333, 0.3333, 0.0691], ["C", 0.0, 0.6667, 0.0691], ["C", 0.0, 0.1667, 0.0691], ["Si", 0.1667, 0.5, 0.1108], ["Si", 0.3333, 0.8333, 0.1108], ["Si", 0.1667, 1.0, 0.1108], ["Si", 0.3333, 0.3333, 0.1108], ["Si", 0.5, 0.6667, 0.1108], ["Si", 0.5, 0.1667, 0.1108], ["Si", 0.6667, 0.5, 0.1108], ["Si", 0.8333, 0.8333, 0.1108], ["Si", 0.6667, 1.0, 0.1108], ["Si", 0.8333, 0.3333, 0.1108], ["Si", 0.0, 0.6667, 0.1108], ["Si", 0.0, 0.1667, 0.1108], ["C", 0.1667, 0.6667, 0.1247], ["C", 0.3333, 0.0, 0.1247], ["C", 0.1667, 0.1667, 0.1247], ["C", 0.3333, 0.5, 0.1247], ["C", 0.5, 0.8333, 0.1247], ["C", 0.5, 0.3333, 0.1247], ["C", 0.6667, 0.6667, 0.1247], ["C", 0.8333, 0.0, 0.1247], ["C", 0.6667, 0.1667, 0.1247], ["C", 0.8333, 0.5, 0.1247], ["C", 0.0, 0.8333, 0.1247], ["C", 0.0, 0.3333, 0.1247], ["Si", 0.1667, 0.6667, 0.1662], ["Si", 0.3333, 0.0, 0.1662], ["Si", 0.1667, 0.1667, 0.1662], ["Si", 0.3333, 0.5, 0.1662], ["Si", 0.5, 0.8333, 0.1662], ["Si", 0.5, 0.3333, 0.1662], ["Si", 0.6667, 0.6667, 0.1662], ["Si", 0.8333, 0.0, 0.1662], ["Si", 0.6667, 0.1667, 0.1662], ["Si", 0.8333, 0.5, 0.1662], ["Si", 0.0, 0.8333, 0.1662], ["Si", 0.0, 0.3333, 0.1662], ["C", 1.0, 0.5, 0.18], ["C", 0.1667, 0.8333, 0.18], ["C", 0.0, 0.0, 0.18], ["C", 0.1667, 0.3333, 0.18], ["C", 0.3333, 0.6667, 0.18], ["C", 0.3333, 0.1667, 0.18], ["C", 0.5, 0.5, 0.18], ["C", 0.6667, 0.8333, 0.18], ["C", 0.5, 1.0, 0.18], ["C", 0.6667, 0.3333, 0.18], ["C", 0.8333, 0.6667, 0.18], ["C", 0.8333, 0.1667, 0.18], ["Si", 1.0, 0.5, 0.2216], ["Si", 0.1667, 0.8333, 0.2216], ["Si", 0.0, 0.0, 0.2216], ["Si", 0.1667, 0.3333, 0.2216], ["Si", 0.3333, 0.6667, 0.2216], ["Si", 0.3333, 0.1667, 0.2216], ["Si", 0.5, 0.5, 0.2216], ["Si", 0.6667, 0.8333, 0.2216], ["Si", 0.5, 1.0, 0.2216], ["Si", 0.6667, 0.3333, 0.2216], ["Si", 0.8333, 0.6667, 0.2216], ["Si", 0.8333, 0.1667, 0.2216], ["C", 0.1667, 0.6667, 0.2355], ["C", 0.3333, 0.0, 0.2355], ["C", 0.1667, 0.1667, 0.2355], ["C", 0.3333, 0.5, 0.2355], ["C", 0.5, 0.8333, 0.2355], ["C", 0.5, 0.3333, 0.2355], ["C", 0.6667, 0.6667, 0.2355], ["C", 0.8333, 0.0, 0.2355], ["C", 0.6667, 0.1667, 0.2355], ["C", 0.8333, 0.5, 0.2355], ["C", 0.0, 0.8333, 0.2355], ["C", 0.0, 0.3333, 0.2355], ["H", 0.1667, 0.6667, 0.2591], ["H", 0.3333, 0.0, 0.2591], ["H", 0.1667, 0.1667, 0.2591], ["H", 0.3333, 0.5, 0.2591], ["H", 0.5, 0.8333, 0.2591], ["H", 0.5, 0.3333, 0.2591], ["H", 0.6667, 0.6667, 0.2591], ["H", 0.8333, 0.0, 0.2591], ["H", 0.6667, 0.1667, 0.2591], ["H", 0.8333, 0.5, 0.2591], ["H", 0.0, 0.8333, 0.2591], ["H", 0.0, 0.3333, 0.2591], ["O", 0.1804, 0.4263, 0.8558], ["O", 0.8314, 0.8076, 0.6966], ["O", 0.8258, 0.6677, 0.6415], ["Y", 0.9608, 0.9675, 0.8055], ["O", 0.9942, 0.9454, 0.7553], ["O", 0.5409, 0.6996, 0.7121], ["O", 0.5944, 0.2545, 0.8164], ["Y", 0.6415, 0.6749, 0.6688], ["O", 0.325, 0.1446, 0.6389], ["Y", 0.181, 0.992, 0.8654], ["O", 0.1883, 0.0155, 0.9123], ["O", 0.3891, 0.4304, 0.9133], ["Y", 0.7578, 0.7964, 0.7416], ["Ba", 0.6891, 0.0081, 0.6776], ["O", 0.2971, 0.3661, 0.6955], ["O", 0.2548, 0.4965, 0.7584], ["O", 0.3507, 0.2234, 0.8557], ["O", 0.19, 0.8576, 0.9629], ["O", 0.8909, 0.377, 0.8689], ["O", 0.0059, 0.5505, 0.9647], ["O", 0.4993, 0.0648, 0.7042], ["O", 0.6302, 0.5977, 0.7648], ["O", 0.8475, 0.1778, 0.6398], ["O", 0.1855, 0.8126, 0.7062], ["Y", 0.8217, 0.9825, 0.9367], ["Y", 0.1999, 0.001, 0.737], ["O", 0.8197, 0.661, 0.9631], ["O", 0.9695, 0.9784, 0.8541], ["O", 0.0085, 0.5086, 0.6399], ["O", 0.6398, 0.8185, 0.9629], ["O", 0.4085, 0.9976, 0.7691], ["Y", 0.8011, 0.7242, 0.8687], ["Ba", 0.8232, 0.3783, 0.676], ["O", 0.5057, 0.0004, 0.6389], ["O", 0.7887, 0.7811, 0.9134], ["O", 0.9396, 0.2191, 0.6983], ["Y", 0.0079, 0.8, 0.9336], ["Y", 0.4103, 0.4558, 0.8665], ["Y", 0.3805, 0.2287, 0.8077], ["Y", 0.5897, 0.6958, 0.8074], ["O", 0.5833, 0.3918, 0.7084], ["Y", 0.2, 0.222, 0.9314], ["O", 0.5166, 0.0683, 0.8925], ["O", 0.9853, 0.1635, 0.9063], ["Ba", 0.3743, 0.7767, 0.7379], ["O", 0.6702, 0.8335, 0.6385], ["O", 0.1569, 0.341, 0.9631], ["O", 0.0081, 0.7244, 0.8858], ["Y", 0.6409, 0.0634, 0.7986], ["O", 0.0025, 0.9969, 0.9615], ["O", 0.5125, 0.9963, 0.9648], ["O", 0.407, 0.4554, 0.8133], ["O", 0.1083, 0.6026, 0.8139], ["Y", 0.6451, 0.2634, 0.8653], ["O", 0.501, 0.4986, 0.639], ["Y", 0.5555, 0.2128, 0.7396], ["O", 0.0259, 0.2119, 0.8086], ["Y", 0.1944, 0.4455, 0.8069], ["Y", 0.4245, 0.4566, 0.737], ["O", 0.1782, 0.3423, 0.6384], ["O", 0.2758, 0.85, 0.8526], ["O", 0.732, 0.9214, 0.7799], ["O", 0.3393, 0.6948, 0.8941], ["O", 0.3573, 0.6848, 0.6387], ["Y", 0.1223, 0.6063, 0.8674], ["Ba", 0.9804, 0.2315, 0.7502], ["Y", 0.3854, 0.0284, 0.9352], ["O", 0.577, 0.7003, 0.8564], ["Ba", 0.8191, 0.5015, 0.7973], ["Y", 0.0066, 0.8276, 0.6702], ["Y", 0.0822, 0.1807, 0.6712], ["Y", 0.6398, 0.4988, 0.9339], ["O", 0.1642, 0.8281, 0.6387], ["O", 0.3618, 0.2323, 0.7558], ["O", 0.6668, 0.3441, 0.9607], ["Y", 0.4329, 0.6465, 0.935], ["O", 0.1821, 0.0542, 0.6916], ["O", 0.3404, 0.1775, 0.9624], ["O", 0.1867, 0.9984, 0.8102], ["O", 0.6516, 0.4733, 0.882], ["O", 0.8103, 0.7284, 0.8172], ["Ba", 0.2096, 0.546, 0.6761], ["Y", 0.9551, 0.2019, 0.8594], ["O", 0.6374, 0.3264, 0.6404], ["O", 0.9989, 0.992, 0.6402], ["Y", 0.2632, 0.8369, 0.8064], ["O", 0.4673, 0.8299, 0.8125], ["Y", 0.3382, 0.9749, 0.6684], ["O", 0.8268, 0.1541, 0.9638], ["O", 0.7471, 0.2439, 0.7634], ["Ba", 0.9296, 0.3637, 0.9308], ["O", 0.499, 0.5158, 0.965], ["Y", 0.4907, 0.8725, 0.8649], ["O", 0.709, 0.082, 0.8447], ["O", 0.3131, 0.667, 0.9662], ["Y", 0.4438, 0.3213, 0.669]]}, "structure_after_r2scan": {"lattice_angstrom": [[9.228, 5.328, 0.0], [-9.228, 5.328, 0.0], [0.0, 0.0, 45.438]], "sites_fractional": [["Si", 0.0048, 0.5037, 0.6043], ["Si", 0.1665, 0.8326, 0.6016], ["Si", 0.9964, 0.998, 0.6033], ["Si", 0.1655, 0.3343, 0.6029], ["Si", 0.3363, 0.6758, 0.6051], ["Si", 0.3273, 0.1618, 0.6027], ["Si", 0.4963, 0.4958, 0.6033], ["Si", 0.6648, 0.8328, 0.6028], ["Si", 0.5043, 0.0055, 0.6036], ["Si", 0.6669, 0.3335, 0.6031], ["Si", 0.829, 0.6624, 0.6034], ["Si", 0.8346, 0.1717, 0.6035], ["C", 0.1688, 0.6682, 0.5892], ["C", 0.334, 0.9999, 0.5892], ["C", 0.1633, 0.1653, 0.5893], ["C", 0.3336, 0.5041, 0.5908], ["C", 0.5014, 0.8369, 0.5896], ["C", 0.4971, 0.3306, 0.5897], ["C", 0.6639, 0.6643, 0.5898], ["C", 0.8321, 0.0008, 0.5901], ["C", 0.6679, 0.1693, 0.5891], ["C", 0.8345, 0.5003, 0.59], ["C", 0.997, 0.8314, 0.5898], ["C", 0.0012, 0.3362, 0.5893], ["Si", 0.1672, 0.6664, 0.5478], ["Si", 0.3339, 0.0, 0.5476], ["Si", 0.1657, 0.1661, 0.5477], ["Si", 0.3334, 0.5014, 0.5483], ["Si", 0.4999, 0.8339, 0.548], ["Si", 0.4993, 0.3326, 0.5478], ["Si", 0.666, 0.6659, 0.5478], ["Si", 0.8331, 0.0004, 0.548], ["Si", 0.6668, 0.167, 0.5478], ["Si", 0.8338, 0.4999, 0.5481], ["Si", 0.999, 0.8326, 0.5478], ["Si", 0.0, 0.334, 0.5479], ["C", 0.1667, 0.5, 0.534], ["C", 0.3333, 0.8333, 0.534], ["C", 0.1667, 1.0, 0.534], ["C", 0.3333, 0.3333, 0.534], ["C", 0.5, 0.6667, 0.534], ["C", 0.5, 0.1667, 0.534], ["C", 0.6667, 0.5, 0.534], ["C", 0.8333, 0.8333, 0.534], ["C", 0.6667, 1.0, 0.534], ["C", 0.8333, 0.3333, 0.534], ["C", 0.0, 0.6667, 0.534], ["C", 0.0, 0.1667, 0.534], ["Si", 0.1667, 0.5, 0.4923], ["Si", 0.3333, 0.8333, 0.4923], ["Si", 0.1667, 1.0, 0.4923], ["Si", 0.3333, 0.3333, 0.4923], ["Si", 0.5, 0.6667, 0.4923], ["Si", 0.5, 0.1667, 0.4923], ["Si", 0.6667, 0.5, 0.4923], ["Si", 0.8333, 0.8333, 0.4923], ["Si", 0.6667, 1.0, 0.4923], ["Si", 0.8333, 0.3333, 0.4923], ["Si", 0.0, 0.6667, 0.4923], ["Si", 0.0, 0.1667, 0.4923], ["C", 0.1667, 0.6667, 0.4784], ["C", 0.3333, 0.0, 0.4784], ["C", 0.1667, 0.1667, 0.4784], ["C", 0.3333, 0.5, 0.4784], ["C", 0.5, 0.8333, 0.4784], ["C", 0.5, 0.3333, 0.4784], ["C", 0.6667, 0.6667, 0.4784], ["C", 0.8333, 0.0, 0.4784], ["C", 0.6667, 0.1667, 0.4784], ["C", 0.8333, 0.5, 0.4784], ["C", 0.0, 0.8333, 0.4784], ["C", 0.0, 0.3333, 0.4784], ["Si", 0.1667, 0.6667, 0.4369], ["Si", 0.3333, 0.0, 0.4369], ["Si", 0.1667, 0.1667, 0.4369], ["Si", 0.3333, 0.5, 0.4369], ["Si", 0.5, 0.8333, 0.4369], ["Si", 0.5, 0.3333, 0.4369], ["Si", 0.6667, 0.6667, 0.4369], ["Si", 0.8333, 0.0, 0.4369], ["Si", 0.6667, 0.1667, 0.4369], ["Si", 0.8333, 0.5, 0.4369], ["Si", 0.0, 0.8333, 0.4369], ["Si", 0.0, 0.3333, 0.4369], ["C", 1.0, 0.5, 0.4231], ["C", 0.1667, 0.8333, 0.4231], ["C", 0.0, 0.0, 0.4231], ["C", 0.1667, 0.3333, 0.4231], ["C", 0.3333, 0.6667, 0.4231], ["C", 0.3333, 0.1667, 0.4231], ["C", 0.5, 0.5, 0.4231], ["C", 0.6667, 0.8333, 0.4231], ["C", 0.5, 1.0, 0.4231], ["C", 0.6667, 0.3333, 0.4231], ["C", 0.8333, 0.6667, 0.4231], ["C", 0.8333, 0.1667, 0.4231], ["Si", 1.0, 0.5, 0.3815], ["Si", 0.1667, 0.8333, 0.3815], ["Si", 0.0, 0.0, 0.3815], ["Si", 0.1667, 0.3333, 0.3815], ["Si", 0.3333, 0.6667, 0.3815], ["Si", 0.3333, 0.1667, 0.3815], ["Si", 0.5, 0.5, 0.3815], ["Si", 0.6667, 0.8333, 0.3815], ["Si", 0.5, 1.0, 0.3815], ["Si", 0.6667, 0.3333, 0.3815], ["Si", 0.8333, 0.6667, 0.3815], ["Si", 0.8333, 0.1667, 0.3815], ["C", 0.1667, 0.6667, 0.3676], ["C", 0.3333, 0.0, 0.3676], ["C", 0.1667, 0.1667, 0.3676], ["C", 0.3333, 0.5, 0.3676], ["C", 0.5, 0.8333, 0.3676], ["C", 0.5, 0.3333, 0.3676], ["C", 0.6667, 0.6667, 0.3676], ["C", 0.8333, 0.0, 0.3676], ["C", 0.6667, 0.1667, 0.3676], ["C", 0.8333, 0.5, 0.3676], ["C", 0.0, 0.8333, 0.3676], ["C", 0.0, 0.3333, 0.3676], ["H", 0.1667, 0.6667, 0.344], ["H", 0.3333, 0.0, 0.344], ["H", 0.1667, 0.1667, 0.344], ["H", 0.3333, 0.5, 0.344], ["H", 0.5, 0.8333, 0.344], ["H", 0.5, 0.3333, 0.344], ["H", 0.6667, 0.6667, 0.344], ["H", 0.8333, 0.0, 0.344], ["H", 0.6667, 0.1667, 0.344], ["H", 0.8333, 0.5, 0.344], ["H", 0.0, 0.8333, 0.344], ["H", 0.0, 0.3333, 0.344], ["Si", 0.0024, 0.5116, 0.998], ["Si", 0.1742, 0.8372, 0.0005], ["Si", 0.0004, 0.9965, 0.9994], ["Si", 0.1681, 0.3392, 0.9982], ["Si", 0.3326, 0.6731, 0.0013], ["Si", 0.337, 0.1672, 0.9991], ["Si", 0.5003, 0.5015, 0.0013], ["Si", 0.659, 0.8266, 0.0002], ["Si", 0.5069, 0.0014, 0.0011], ["Si", 0.6693, 0.3338, 0.9984], ["Si", 0.8298, 0.6634, 0.0005], ["Si", 0.8333, 0.161, 0.9993], ["C", 0.1663, 0.6693, 0.0147], ["C", 0.3382, 0.0035, 0.0141], ["C", 0.1674, 0.1684, 0.0117], ["C", 0.3329, 0.5022, 0.0135], ["C", 0.5004, 0.8341, 0.0153], ["C", 0.5017, 0.3337, 0.013], ["C", 0.6663, 0.6658, 0.0146], ["C", 0.8329, 0.9952, 0.0133], ["C", 0.6717, 0.1699, 0.0136], ["C", 0.8329, 0.4996, 0.0136], ["C", 0.0016, 0.8319, 0.0129], ["C", 0.0, 0.3368, 0.0112], ["Si", 0.166, 0.6669, 0.0556], ["Si", 0.3342, 0.0006, 0.0554], ["Si", 0.1667, 0.1671, 0.0546], ["Si", 0.3329, 0.5002, 0.0552], ["Si", 0.5001, 0.8333, 0.0559], ["Si", 0.5006, 0.333, 0.055], ["Si", 0.6666, 0.6665, 0.0557], ["Si", 0.833, 0.9986, 0.0551], ["Si", 0.6679, 0.1678, 0.0551], ["Si", 0.8332, 0.4994, 0.0551], ["Si", 0.0001, 0.8328, 0.0551], ["Si", 0.9999, 0.3345, 0.0542], ["C", 0.1667, 0.5, 0.0691], ["C", 0.3333, 0.8333, 0.0691], ["C", 0.1667, 1.0, 0.0691], ["C", 0.3333, 0.3333, 0.0691], ["C", 0.5, 0.6667, 0.0691], ["C", 0.5, 0.1667, 0.0691], ["C", 0.6667, 0.5, 0.0691], ["C", 0.8333, 0.8333, 0.0691], ["C", 0.6667, 1.0, 0.0691], ["C", 0.8333, 0.3333, 0.0691], ["C", 0.0, 0.6667, 0.0691], ["C", 0.0, 0.1667, 0.0691], ["Si", 0.1667, 0.5, 0.1108], ["Si", 0.3333, 0.8333, 0.1108], ["Si", 0.1667, 1.0, 0.1108], ["Si", 0.3333, 0.3333, 0.1108], ["Si", 0.5, 0.6667, 0.1108], ["Si", 0.5, 0.1667, 0.1108], ["Si", 0.6667, 0.5, 0.1108], ["Si", 0.8333, 0.8333, 0.1108], ["Si", 0.6667, 1.0, 0.1108], ["Si", 0.8333, 0.3333, 0.1108], ["Si", 0.0, 0.6667, 0.1108], ["Si", 0.0, 0.1667, 0.1108], ["C", 0.1667, 0.6667, 0.1247], ["C", 0.3333, 0.0, 0.1247], ["C", 0.1667, 0.1667, 0.1247], ["C", 0.3333, 0.5, 0.1247], ["C", 0.5, 0.8333, 0.1247], ["C", 0.5, 0.3333, 0.1247], ["C", 0.6667, 0.6667, 0.1247], ["C", 0.8333, 0.0, 0.1247], ["C", 0.6667, 0.1667, 0.1247], ["C", 0.8333, 0.5, 0.1247], ["C", 0.0, 0.8333, 0.1247], ["C", 0.0, 0.3333, 0.1247], ["Si", 0.1667, 0.6667, 0.1662], ["Si", 0.3333, 0.0, 0.1662], ["Si", 0.1667, 0.1667, 0.1662], ["Si", 0.3333, 0.5, 0.1662], ["Si", 0.5, 0.8333, 0.1662], ["Si", 0.5, 0.3333, 0.1662], ["Si", 0.6667, 0.6667, 0.1662], ["Si", 0.8333, 0.0, 0.1662], ["Si", 0.6667, 0.1667, 0.1662], ["Si", 0.8333, 0.5, 0.1662], ["Si", 0.0, 0.8333, 0.1662], ["Si", 0.0, 0.3333, 0.1662], ["C", 1.0, 0.5, 0.18], ["C", 0.1667, 0.8333, 0.18], ["C", 0.0, 0.0, 0.18], ["C", 0.1667, 0.3333, 0.18], ["C", 0.3333, 0.6667, 0.18], ["C", 0.3333, 0.1667, 0.18], ["C", 0.5, 0.5, 0.18], ["C", 0.6667, 0.8333, 0.18], ["C", 0.5, 1.0, 0.18], ["C", 0.6667, 0.3333, 0.18], ["C", 0.8333, 0.6667, 0.18], ["C", 0.8333, 0.1667, 0.18], ["Si", 1.0, 0.5, 0.2216], ["Si", 0.1667, 0.8333, 0.2216], ["Si", 0.0, 0.0, 0.2216], ["Si", 0.1667, 0.3333, 0.2216], ["Si", 0.3333, 0.6667, 0.2216], ["Si", 0.3333, 0.1667, 0.2216], ["Si", 0.5, 0.5, 0.2216], ["Si", 0.6667, 0.8333, 0.2216], ["Si", 0.5, 1.0, 0.2216], ["Si", 0.6667, 0.3333, 0.2216], ["Si", 0.8333, 0.6667, 0.2216], ["Si", 0.8333, 0.1667, 0.2216], ["C", 0.1667, 0.6667, 0.2355], ["C", 0.3333, 0.0, 0.2355], ["C", 0.1667, 0.1667, 0.2355], ["C", 0.3333, 0.5, 0.2355], ["C", 0.5, 0.8333, 0.2355], ["C", 0.5, 0.3333, 0.2355], ["C", 0.6667, 0.6667, 0.2355], ["C", 0.8333, 0.0, 0.2355], ["C", 0.6667, 0.1667, 0.2355], ["C", 0.8333, 0.5, 0.2355], ["C", 0.0, 0.8333, 0.2355], ["C", 0.0, 0.3333, 0.2355], ["H", 0.1667, 0.6667, 0.2591], ["H", 0.3333, 0.0, 0.2591], ["H", 0.1667, 0.1667, 0.2591], ["H", 0.3333, 0.5, 0.2591], ["H", 0.5, 0.8333, 0.2591], ["H", 0.5, 0.3333, 0.2591], ["H", 0.6667, 0.6667, 0.2591], ["H", 0.8333, 0.0, 0.2591], ["H", 0.6667, 0.1667, 0.2591], ["H", 0.8333, 0.5, 0.2591], ["H", 0.0, 0.8333, 0.2591], ["H", 0.0, 0.3333, 0.2591], ["O", 0.177, 0.3724, 0.8554], ["O", 0.832, 0.8002, 0.6963], ["O", 0.8191, 0.6596, 0.6405], ["Y", 0.9657, 0.9173, 0.8061], ["O", 0.9991, 0.8802, 0.7563], ["O", 0.5454, 0.6447, 0.7142], ["O", 0.5984, 0.2068, 0.8152], ["Y", 0.6398, 0.661, 0.668], ["O", 0.3116, 0.1498, 0.639], ["Y", 0.1841, 0.9443, 0.8663], ["O", 0.1798, 0.9803, 0.9123], ["O", 0.3755, 0.3749, 0.9133], ["Y", 0.7632, 0.7453, 0.7421], ["Ba", 0.7278, 0.0106, 0.677], ["O", 0.3309, 0.3361, 0.6938], ["O", 0.2624, 0.4374, 0.7587], ["O", 0.3694, 0.1737, 0.8556], ["O", 0.1901, 0.8511, 0.9643], ["O", 0.8846, 0.3312, 0.867], ["O", 0.0055, 0.5415, 0.9622], ["O", 0.4978, 0.9928, 0.7069], ["O", 0.6386, 0.5436, 0.7656], ["O", 0.836, 0.1819, 0.6391], ["O", 0.1988, 0.7514, 0.7109], ["Y", 0.8123, 0.9464, 0.9369], ["Y", 0.2055, 0.9405, 0.7363], ["O", 0.8188, 0.6547, 0.9643], ["O", 0.974, 0.9335, 0.8544], ["O", 0.0186, 0.5152, 0.6401], ["O", 0.641, 0.8086, 0.9644], ["O", 0.4204, 0.9505, 0.772], ["Y", 0.8048, 0.6804, 0.8694], ["Ba", 0.8486, 0.3723, 0.676], ["O", 0.5102, 0.0157, 0.6398], ["O", 0.7915, 0.7445, 0.9132], ["O", 0.9884, 0.2189, 0.6963], ["Y", 0.0083, 0.7562, 0.9352], ["Y", 0.4159, 0.4044, 0.8673], ["Y", 0.383, 0.177, 0.8071], ["Y", 0.5913, 0.6435, 0.8082], ["O", 0.599, 0.336, 0.7096], ["Y", 0.1797, 0.1781, 0.9329], ["O", 0.511, 0.0188, 0.8931], ["O", 0.9718, 0.1316, 0.9066], ["Ba", 0.3935, 0.7296, 0.7411], ["O", 0.6601, 0.8228, 0.6392], ["O", 0.1777, 0.3509, 0.9611], ["O", 0.0107, 0.6796, 0.8863], ["Y", 0.6422, 0.0115, 0.7987], ["O", 0.0016, 0.9867, 0.9621], ["O", 0.5223, 0.0048, 0.9659], ["O", 0.4104, 0.4037, 0.8141], ["O", 0.1102, 0.5522, 0.8132], ["Y", 0.6326, 0.2119, 0.8648], ["O", 0.4954, 0.4839, 0.6402], ["Y", 0.5601, 0.1547, 0.7397], ["O", 0.0278, 0.1603, 0.8074], ["Y", 0.1967, 0.3928, 0.8071], ["Y", 0.437, 0.4046, 0.7368], ["O", 0.1677, 0.3306, 0.6387], ["O", 0.2772, 0.8003, 0.8529], ["O", 0.7297, 0.865, 0.7791], ["O", 0.3237, 0.6338, 0.8935], ["O", 0.3434, 0.7006, 0.6416], ["Y", 0.1168, 0.5537, 0.8666], ["Ba", 0.9881, 0.1747, 0.7487], ["Y", 0.383, 0.0065, 0.9361], ["O", 0.5768, 0.6499, 0.8567], ["Ba", 0.8197, 0.4519, 0.7974], ["Y", 0.0007, 0.8186, 0.6666], ["Y", 0.1331, 0.1689, 0.6704], ["Y", 0.6386, 0.488, 0.9346], ["O", 0.1658, 0.8328, 0.6377], ["O", 0.3655, 0.1758, 0.7551], ["O", 0.672, 0.3401, 0.9615], ["Y", 0.3614, 0.5605, 0.9375], ["O", 0.1865, 0.0002, 0.6924], ["O", 0.3397, 0.1623, 0.9625], ["O", 0.1896, 0.9483, 0.8114], ["O", 0.6487, 0.4303, 0.8825], ["O", 0.8132, 0.6799, 0.8182], ["Ba", 0.2219, 0.5097, 0.6779], ["Y", 0.9509, 0.1575, 0.8597], ["O", 0.6634, 0.3355, 0.6392], ["O", 0.9926, 0.9876, 0.6402], ["Y", 0.2658, 0.7861, 0.8072], ["O", 0.467, 0.7738, 0.8131], ["Y", 0.338, 0.8931, 0.669], ["O", 0.8326, 0.1361, 0.9636], ["O", 0.7531, 0.1835, 0.7625], ["Ba", 0.8953, 0.3306, 0.9304], ["O", 0.499, 0.5052, 0.965], ["Y", 0.4885, 0.8192, 0.8664], ["O", 0.7021, 0.0296, 0.8454], ["O", 0.3253, 0.6846, 0.966], ["Y", 0.4819, 0.295, 0.6666]]}, "definitions": "The barrier for holes is the channel's valence edge less the insulator's, and that for electrons is the insulator's conduction edge less the channel's. By our own rule, the glass's valence edge passes over one filled level for every 20 anions, which in oxides usually puts it 0.2 to 0.7 eV under the highest, and with nitrogen can put it further. Its conduction edge passes over up to as many empty levels that are spread over fewer than ten atoms.", "run_times": ["r²SCAN and HSE06 on the channel's crystal (8 atoms): 8 s on 16 vCPUs (Intel Xeon).", "melt, quench and vibrations of the glass with PET-MAD, 6 runs (96 atoms): 862 to 2,388 s each on 4 vCPUs (AMD EPYC, Intel Xeon).", "r²SCAN relaxation of the glass in the DFT code, 6 runs (96 atoms): 106 to 555 s each on 16 vCPUs (AMD EPYC).", "levels of the glass in the DFT code, once with HSE06 and twice with dielectric-dependent PBE0, 6 runs (96 atoms): 224 to 591 s each on 16 vCPUs (AMD EPYC, Intel Xeon).", "melt and quench of the insulator on the channel with PET-MAD, 10 runs (264 atoms): 1,088 to 1,526 s each on 16 vCPUs (AMD EPYC).", "r²SCAN relaxation of the stack in the DFT code, 10 runs (360 atoms): 219 to 447 s each on 16 vCPUs (AMD EPYC)."]}